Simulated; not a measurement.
{"formula": "KTlPb2Cl8", "space_group": "P2/m", "property": "effective masses", "method": {"name": "r²SCAN+rVV10 without spin–orbit coupling or phonons, as the bare bands' conductivity masses, averaged over each edge's carriers at 300 K", "program": "The DFT code and BoltzTraP2 26.3.1", "known_error": "In our tests against HSE06 with spin–orbit coupling, r²SCAN's mean masses were 8% off for the electrons of 12 semiconductors and 13% off for the holes of nine, which were mostly too light."}, "notes": ["A carrier's mass is the harmonic mean over directions.", "The distance to the next band is the least at one k-point, among the states within 0.1 eV of the edge.", "Spin–orbit coupling on its heavy atoms can change the masses markedly.", "Coordinates of k are in the reciprocal axes of the conventional cell.", "The remaining notes are on the crystal's structure and ground state.", "The gap of a halide in r²SCAN+rVV10 is typically 25 to 35% too narrow, by our tests."], "values": {"electron_mass_mₑ": 1.3, "electron_masses_by_direction_mₑ": {"at 7° from [101]": 0.58, "at 8° from [10−1]": 1.7, "along b": 39}, "electron_density_of_states_mass_mₑ": 3.5, "effective_density_of_conduction_states_at_300_K_per_cm3": 1.7e+20, "conduction_bottom_at": "near k = (0.28, 0.04, 0.34)", "distance_to_the_next_conduction_band_eV": 2.15, "hole_mass_mₑ": 1.1, "hole_masses_by_direction_mₑ": {"at 13° from [101]": 0.56, "at 15° from [10−1]": 2.1, "along b": 2.4}, "hole_density_of_states_mass_mₑ": 1.3, "effective_density_of_valence_states_at_300_K_per_cm3": 3.9e+19, "valence_top_at": "zone-boundary point k = (0.5, 0, 0)", "distance_to_the_next_valence_band_eV": 0.38}, "structure": {"cell": {"a": 6.42, "b": 8.657, "c": 6.604, "beta": 90.6}, "sites": [["K", "1a", 0, 0, 0], ["Tl", "1b", 0, 0.5, 0], ["Pb", "2l", 0.5, 0.2524, 0.5], ["Cl", "2m", 0.2606, 0, 0.6252], ["Cl", "2n", 0.2224, 0.5, 0.6655], ["Cl", "4o", 0.2449, 0.2849, 0.1389]], "relaxed_in": "r²SCAN+rVV10", "starting_structure": "a calculated one from the Alexandria database"}, "ground_state": {"method": "r²SCAN+rVV10", "program": "dft", "energy_above_hull_meV_per_atom": 65, "magnetic_order": "none"}, "run_times": {"this_property": ["r²SCAN+rVV10 single point with band energies, 5 runs (12 atoms, 36 k-points): from 8 s (bands at 320 k-points) to 20 s (bands at 279 k-points) on 16 vCPUs, summing to 61 s.", "r²SCAN+rVV10 single point with band energies (12 atoms, 36 k-points, bands at 1 k-point): 12 s on 4 vCPUs (Intel Xeon).", "BoltzTraP2, band interpolation and Boltzmann transport (12 atoms, 3 bands, 552 irreducible k-points): 5 s on 4 vCPUs (Intel Xeon).", "Together these used 17 vCPU-minutes."]}}